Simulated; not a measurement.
{"formula": "CdPdF6", "space_group": "R-3", "property": "Seebeck coefficient against doping and temperature", "of": {"carriers": "electrons"}, "method": {"name": "Boltzmann equation at a constant relaxation time, on r²SCAN's bands with spin–orbit coupling", "program": "The DFT code and BoltzTraP2 26.3.1", "known_error": "In our only tests with gaps over 1 eV in r²SCAN, on three oxides and TiCoSb, whose gaps reach 2.2 eV, it fell short of all 14 measured coefficients, typically by a third."}, "notes": ["BoltzTraP2 interpolated the bands from 141 k-points that symmetry leaves distinct, and misses further points near the edges by about 1 meV.", "Each mass is that of one parabolic band with as many electrons and the same conductivity or Seebeck coefficient.", "The values without an axis are for grains of all orientations side by side.", "While one sign of carrier conducts, the coefficient depends on how the relaxation time changes with energy, and not on its length. The second set of values has scattering in proportion to the density of states, which in doped crystals missed measurements by more, nearly always falling short, and sometimes had the wrong sign.", "Doping only moves the Fermi level in the static crystal's bands, which is crude at 10²¹ per cm³. Phonon drag and polarons are left out, and whether the crystal can be so doped or so heated isn't calculated.", "The remaining notes are on the crystal's structure and ground state.", "In our tests on compounds of Rh, Ir, Pd, Pt or Au with oxygen or a halogen, the gap in r²SCAN was typically 30 to 50% narrower than HSE06's, which may itself be too wide."], "caution": "Some of these results are doubtful; see the notes after them.", "values": {"net_doping_per_cm3": [1e+18, 1e+19, 1e+20, 1e+21], "seebeck_coefficient_microvolt_per_K": {"300 K": [-764, -565, -367, -175], "600 K": [-826, -627, -429, -231], "900 K": [-857, -658, -460, -261]}, "seebeck_coefficient_with_scattering_by_density_of_states_microvolt_per_K": {"300 K": [-722, -524, -326, -137], "600 K": [-795, -596, -398, -203], "900 K": [-834, -636, -438, -241]}, "seebeck_coefficient_by_axis_microvolt_per_K": {"a": {"300 K": [-766, -568, -370, -177], "600 K": [-826, -628, -429, -231], "900 K": [-856, -658, -459, -260]}, "c": {"300 K": [-761, -563, -365, -172], "600 K": [-825, -627, -428, -231], "900 K": [-858, -659, -461, -262]}}, "conductivity_over_relaxation_time_1e18_per_ohm_m_s": {"300 K": [0.0075, 0.075, 0.75, 7.2], "600 K": [0.0059, 0.059, 0.59, 5.6], "900 K": [0.0047, 0.047, 0.47, 4.5]}, "conductivity_over_relaxation_time_by_axis_1e18_per_ohm_m_s": {"a": {"300 K": [0.0057, 0.057, 0.56, 5.5], "600 K": [0.0045, 0.045, 0.45, 4.3], "900 K": [0.0036, 0.036, 0.35, 3.4]}, "c": {"300 K": [0.011, 0.11, 1.1, 11], "600 K": [0.0087, 0.087, 0.87, 8.3], "900 K": [0.0069, 0.069, 0.69, 6.6]}}, "fermi_level_above_the_conduction_band_bottom_eV": {"300 K": [-0.17, -0.11, -0.05, 0.02], "600 K": [-0.39, -0.27, -0.16, -0.03], "900 K": [-0.64, -0.46, -0.28, -0.09]}, "conductivity_mass_in_electron_masses": {"300 K": [3.7, 3.7, 3.8, 3.9], "600 K": [4.8, 4.8, 4.8, 5.0], "900 K": [6.0, 6.0, 6.0, 6.3]}, "seebeck_mass_in_electron_masses": {"300 K": [8.1, 8.1, 8.1, 7.7], "600 K": [6.5, 6.5, 6.5, 6.3], "900 K": [5.6, 5.5, 5.5, 5.4]}, "highest_power_factor_over_relaxation_time_1e10_W_per_m_K2_s": {"300 K": 22, "600 K": 30, "900 K": 31}, "doping_at_that_power_factor_per_cm3": {"300 K": 1e+21, "600 K": 1e+21, "900 K": 1e+21}, "seebeck_coefficient_at_that_power_factor_microvolt_per_K": {"300 K": -175, "600 K": -231, "900 K": -261}, "gap_of_these_bands_eV": 2.36}, "structure": {"cell": {"a": 5.085, "c": 14.476}, "sites": [["Cd", "3a", 0, 0, 0], ["Pd", "3b", 0, 0, 0.5], ["F", "18f", 0.0217, 0.3673, 0.0892]], "relaxed_in": "r²SCAN", "starting_structure": "a calculated one from the Materials Project"}, "ground_state": {"method": "r²SCAN", "program": "dft", "energy_above_hull_meV_per_atom": 0, "magnetic_order": "none"}, "notes_on_the_results": {"notes": ["The bands have a gap of 2.36 eV, against a gap of 2.37 eV without spin–orbit coupling.", "Within 0.3 eV of their bottom, the conduction bands have minima at the zone-boundary point k = (0, 0.5, 1) (3 valleys), at the zone-boundary point k = (0, 0, 1.5) (one valley, 0.25 eV higher) and at a point near k = (0.46, −0.05, 1.01) (6 valleys, 0.25 eV higher). Here k is in the reciprocal axes of the conventional cell. Valleys with a barrier of under 15 meV between them count as one.", "The highest power factor is sought among the dopings of 10¹⁷ to 10²¹ per cm³ that give the coefficient the carriers' own sign, and leave the Fermi level within 0.5 eV of the gap. At 300, 600 and 900 K it is still rising at one of those limits."]}, "run_times": {"this_property": ["r²SCAN+SOC single point with band energies, 2 runs (8 atoms, 98 k-points): 10 s (bands at 74 k-points) and 10 s (bands at 87 k-points) on 16 vCPUs (AMD EPYC).", "BoltzTraP2, band interpolation and Boltzmann transport (8 atoms, 6 bands, 141 irreducible k-points): 5 s on 4 vCPUs (Intel Xeon).", "BoltzTraP2, band interpolation and search for valleys (8 atoms, 6 bands, 141 irreducible k-points): 2 s on 4 vCPUs (Intel Xeon).", "Together these used 5.8 vCPU-minutes."]}}